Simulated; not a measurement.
{"title": "Dissociative adsorption, on bare Cu(110): H₂O dissociates at a bond to H", "sort": "dissociative adsorption", "process": "Steps of this sort occur in chemical vapour and atomic layer deposition. These molecules and this surface are one of many combinations that were calculated for comparison, and need not be a working process.", "equation": "H₂O → OH* + H*", "notation": "A star marks what is bound to the surface.", "surface": "bare Cu(110)", "molecules": ["H₂O, water"], "series": [{"series": "on several surfaces: H₂O dissociates at a bond to H", "what_changes": "the surface", "here": "bare Cu(110)"}, {"series": "on bare Cu(110): HY dissociates at a bond to H", "what_changes": "the molecule HY", "here": "H₂O"}], "method": {"slab": "The slab was cut from the bulk crystal, with 6 atomic layers. The lowest 2 are held at the bulk's places. The cell has r²SCAN+rVV10's own lattice constants. For this record DFT relaxed all but the 24 held atoms of the slab's 72 (Cu₇₂), in a periodic cell of 10.07 by 10.68 Å at 90° (1.08 nm²) that is 22.5 Å high.", "dft": "Plane-wave PAW DFT in our DFT code, with a cutoff of 540 eV (around which the plane waves fade out), a 4×4 mesh of k-points shifted from Γ by 0.5 and 0.5 of a step, Gaussian smearing of 0.2 eV and a dipole correction. Each gas is one molecule in a box, at the same cutoff. Structures were converged on r²SCAN+rVV10's own forces, to 0.03 eV/Å unless a doubt says otherwise, by our optimiser, in which a learned potential only chooses the next point. Each energy is then a single point with a search for lower electronic states, magnetic ones included. The values in rev-vdW-DF2 and RPBE are such single points on r²SCAN+rVV10's structures, and not those methods' own minima or saddles. RPBE has no dispersion term, so can put a state that dispersion binds, as it does a large adsorbed molecule, far too high.", "search": "Paths were searched with the potential PET-MAD (PET-MAD-S 1.6, learned from r²SCAN without spin), with D3(BJ) added. From 8 choices of reacting atoms it relaxed 224 poses with the bonds half made, tried to climb from 32 of them to saddles, and drove the bonds from 20 other starts, and found 41 paths, repeats included. The choices were of these sorts: over one Cu atom; with the molecule's H brought to a Cu atom bonded to seven Cu, and its O to a Cu atom bonded to seven Cu; with the molecule's H brought to a Cu atom bonded to seven Cu, and its O to a Cu atom bonded to eleven Cu; with the molecule's H brought to a Cu atom bonded to eleven Cu, and its O to a Cu atom bonded to seven Cu; with the molecule's H brought to a Cu atom bonded to eleven Cu, and its O to a Cu atom bonded to eleven Cu. A second learned potential made 157 further searches for saddles and relaxed 200 poses of the adsorbed gas. 7 of the lowest paths were then tried in DFT. The record gives one that runs downhill from the gas if there is one, and otherwise the lowest, preferring those without side reactions. Each saddle has a negative curvature in DFT, and was followed down on both sides. A lower path, or another reaction altogether, may exist. Any barrier between the gas and the path's start wasn't searched for in DFT.", "zero_point_terms": "They are harmonic, from the vibrations of 5 atoms at and around the reacting bonds, with all the others held. Each is for r²SCAN+rVV10's own states, and needn't suit a method whose value is between others.", "warnings": "The optimiser's points go through the program's interface for dynamics, which can warn of a trajectory's energy whenever the search jumps to an unrelated structure. A real change of electronic state at a given structure shows against its single point, and is then listed as a doubt."}, "known_errors": ["This sort of step missed our check against measurements. Against 10 barriers from the gas to the dissociation of H₂, CH₄ and NH₃ on elemental metals, derived from experiments, r²SCAN+rVV10 was off by 0.34 eV on average (55% of their mean size), and too low in 9. Of 24 differences over 0.3 eV between those cases, r²SCAN+rVV10 had the right sign in 24, and was off by 0.26 eV (35%) on average. Most of the references are for a rigid face, where ours relaxes. That of H₂ on Ru is on the way in from the gas, where ours is a later saddle. No precursor was checked.", "In 97 random steps of this kind, searched with one potential, a second search with twice the tries found a path more than 0.1 eV lower, or one with no barrier, in 16, where barriers averaged 0.9 eV. Three slower ones hadn't ended, and neither search can find a mechanism that wasn't among its routes.", "On our structures, mostly of non-metals, VASP's single points repeated 133 of r²SCAN+rVV10's barriers to 0.008 eV on average (1% of their mean size), and 159 reaction energies to 0.012 eV (1%). A finer k-mesh moved such values by under 0.01 eV on average (under 1%), and by 0.17 eV at most.", "Energies are electronic ones, extrapolated to no smearing, with no zero-point, thermal or entropy terms and no spin–orbit coupling. They hold for this slab and coverage, and the slab's size wasn't varied for this case."], "reacting_bonds": {"site_and_mechanism": "with the molecule's H brought to a Cu atom bonded to seven Cu, and its O to a Cu atom bonded to seven Cu (as the search began, since a pair that it drew together doesn't meet on the path)", "bonds_to_break": ["H74–O73"], "pairs_that_the_search_drew_together": ["H74–Cu67", "O73–Cu70"]}, "outcome": "One saddle was found on the path.", "values": [{"quantity": "barrier", "definition": "The energy of the saddle less that of the adsorbed complex. The path itself starts 0.07 eV above the latter, and no barrier between those two was calculated.", "eV": {"r²SCAN+rVV10": 0.74, "rev-vdW-DF2": 0.77, "RPBE": 0.96}, "agreement": "The slab's 2 methods with dispersion span 0.03 eV, or 4% of r²SCAN+rVV10's value.", "zero_point_term_to_add_eV": {"r²SCAN+rVV10": -0.22}}, {"quantity": "saddle's energy from the gas", "definition": "The energy of the saddle less that of the reactants apart. It's negative where the saddle lies below the gas's level.", "eV": {"r²SCAN+rVV10": 0.12, "rev-vdW-DF2": 0.31, "RPBE": 0.85}, "agreement": "The slab's 2 methods with dispersion agree on the sign, and span 0.19 eV, or 158% of r²SCAN+rVV10's value. RPBE, without dispersion, has the same sign as r²SCAN+rVV10.", "zero_point_term_to_add_eV": {"r²SCAN+rVV10": -0.15}}, {"quantity": "reverse barrier", "definition": "The energy of the saddle less that of the path's end.", "eV": {"r²SCAN+rVV10": 0.98, "rev-vdW-DF2": 0.79, "RPBE": 0.84}, "agreement": "The slab's 2 methods with dispersion span 0.19 eV, or 19% of r²SCAN+rVV10's value.", "zero_point_term_to_add_eV": {"r²SCAN+rVV10": -0.1}}, {"quantity": "adsorption energy", "definition": "The energy of the adsorbed complex less that of the reactants apart. It's negative where the gas binds, before it reacts. Only places near the reacting sites were searched.", "eV": {"r²SCAN+rVV10": -0.62, "rev-vdW-DF2": -0.47, "RPBE": -0.11}, "agreement": "The slab's 2 methods with dispersion agree on the sign, and span 0.15 eV, or 24% of r²SCAN+rVV10's value. RPBE, without dispersion, has the same sign as r²SCAN+rVV10.", "zero_point_term_to_add_eV": {"r²SCAN+rVV10": 0.07}}, {"quantity": "reaction energy", "definition": "The energy of the path's end less that of the reactants apart. It's negative where the step releases energy. The product is the minimum in which this path ends, and may not be the lowest.", "eV": {"r²SCAN+rVV10": -0.86, "rev-vdW-DF2": -0.49, "RPBE": 0.01}, "agreement": "The slab's 2 methods with dispersion agree on the sign, and span 0.37 eV, or 43% of r²SCAN+rVV10's value.", "zero_point_term_to_add_eV": {"r²SCAN+rVV10": -0.05}}, {"quantity": "reaction energy to the lowest product found", "definition": "The same equation's energy, to the lowest product of a separate search over sites and conformers, which a learned potential proposed and DFT relaxed. No path to that product was calculated. This case's series take this value. Its route or site, before it relaxed: over one Cu atom. In it Cu67 is bonded to O73, Cu59, Cu70, Cu58, Cu47, Cu56, Cu55 and Cu64; O73 is bonded to H75, Cu67 and Cu64; H74 is bonded to Cu69 and Cu66.", "eV": {"r²SCAN+rVV10": -0.91, "rev-vdW-DF2": -0.54, "RPBE": -0.06}, "agreement": "The slab's 2 methods with dispersion agree on the sign, and span 0.37 eV, or 41% of r²SCAN+rVV10's value. RPBE, without dispersion, has the same sign as r²SCAN+rVV10."}], "rate_constants": {"about": "log₁₀ of rates in s⁻¹ over one saddle at one site, by harmonic transition-state theory. Each takes its method's energies, and r²SCAN+rVV10's quantum vibrations of the atoms that the zero-point terms cover, with those under 50 cm⁻¹ raised to that. The spread is that of the methods with dispersion. It isn't the whole error, since tunnelling, other paths, anharmonic motion and the other atoms' entropy are left out. None is given where a barrier is too low for the theory, or from a molecule that the method binds by under 3kT. They haven't been checked against measurements, and aren't rates of growth or etching.", "tables": [{"of": "From the gas over the saddle. It's for a free site and an ideal gas at 1 Torr, and holds while adsorbed molecules mostly desorb again. None is given where they would mostly fill the site.", "rates": [{"celsius": 100, "log10_per_second": {"r²SCAN+rVV10": 2.9, "rev-vdW-DF2": 0.4, "RPBE": -7.0}, "spread_in_decades": 2.5}, {"celsius": 200, "log10_per_second": {"r²SCAN+rVV10": 2.8, "rev-vdW-DF2": 0.9, "RPBE": -5.0}, "spread_in_decades": 1.9}, {"celsius": 300, "log10_per_second": {"r²SCAN+rVV10": 2.8, "rev-vdW-DF2": 1.2, "RPBE": -3.6}, "spread_in_decades": 1.6}, {"celsius": 400, "log10_per_second": {"r²SCAN+rVV10": 2.8, "rev-vdW-DF2": 1.5, "RPBE": -2.6}, "spread_in_decades": 1.3}]}, {"of": "From the adsorbed complex over the saddle. The molecule can desorb instead, so this doesn't rank gases by how readily they react.", "rates": [{"celsius": 100, "log10_per_second": {"r²SCAN+rVV10": 4.9, "rev-vdW-DF2": 4.5, "RPBE": null}, "spread_in_decades": 0.4}, {"celsius": 200, "log10_per_second": {"r²SCAN+rVV10": 6.4, "rev-vdW-DF2": 6.1, "RPBE": null}, "spread_in_decades": 0.3}, {"celsius": 300, "log10_per_second": {"r²SCAN+rVV10": 7.4, "rev-vdW-DF2": 7.2, "RPBE": null}, "spread_in_decades": 0.2}, {"celsius": 400, "log10_per_second": {"r²SCAN+rVV10": 8.1, "rev-vdW-DF2": 7.9, "RPBE": null}, "spread_in_decades": 0.2}]}, {"of": "Backwards from the path's end over the saddle.", "rates": [{"celsius": 100, "log10_per_second": {"r²SCAN+rVV10": 0.9, "rev-vdW-DF2": 3.4, "RPBE": 2.8}, "spread_in_decades": 2.5}, {"celsius": 200, "log10_per_second": {"r²SCAN+rVV10": 3.5, "rev-vdW-DF2": 5.5, "RPBE": 5.0}, "spread_in_decades": 2.0}, {"celsius": 300, "log10_per_second": {"r²SCAN+rVV10": 5.2, "rev-vdW-DF2": 6.9, "RPBE": 6.5}, "spread_in_decades": 1.7}, {"celsius": 400, "log10_per_second": {"r²SCAN+rVV10": 6.4, "rev-vdW-DF2": 7.9, "RPBE": 7.5}, "spread_in_decades": 1.5}]}]}, "states": {"about": "All of these are r²SCAN+rVV10's, unless a key names another method. An atom's number is its place in the cell, and a bonded neighbour is any atom within about 1.3 times the sum of the covalent radii, which at a saddle can be a mere contact. Energies count from the surface before the step, with any arriving gas far away. An imaginary wavenumber is from DFT's curvature along a direction that the optimiser's model gave, so its size is a lower limit. Stiff vibrations are the harmonic ones above 1300 cm⁻¹, of the atoms around the reacting bonds alone. Where a molecule has no bound empty level, its LUMO is a state of its box. A d band's centre is taken from 10 eV below the Fermi level to 5 eV above. The dipole is the whole cell's, and is positive where its positive end is on top.", "in_order": [{"state": "the surface before the step", "is": "a minimum", "bonded_neighbours_Å": {"Cu67": "Cu47 2.45, Cu59 2.46, Cu58 2.46, Cu56 2.46, Cu55 2.46, Cu70 2.52, Cu64 2.52", "Cu70": "Cu38 2.45, Cu49 2.46, Cu58 2.46, Cu50 2.46, Cu59 2.46, Cu67 2.52, Cu61 2.52"}, "bader_charges_e": {"Cu67": 0.0, "Cu70": 0.0}, "work_function_eV": 4.54, "d_band_centres_from_the_fermi_level_eV": {"Cu67": -2.46, "Cu70": -2.46}, "dipole_e_Å": -0.02}, {"state": "the arriving gas", "is": "a molecule of H₂O", "lengths_Å": {"H74–O73": 0.96}, "stiff_vibrations_per_cm": [1642, 3811, 3913], "bonded_neighbours_Å": {"O73": "H74 0.96, H75 0.96", "H74": "O73 0.96"}, "bader_charges_e": {"O73": -1.13, "H74": 0.57}, "homo_lumo_gap_eV": {"r²SCAN+rVV10": 7.22}}, {"state": "the adsorbed complex", "is": "a minimum off the path, the lowest that was found with the gas whole, which may lie at another site", "energy_eV": -0.62, "lengths_Å": {"H74–O73": 0.97, "O73–Cu67": 2.12, "H74–Cu67": 2.5}, "stiff_vibrations_per_cm": [1611, 3640, 3720], "bonded_neighbours_Å": {"Cu67": "O73 2.12, Cu56 2.48, Cu59 2.48, Cu47 2.49, Cu55 2.51, Cu58 2.51, Cu64 2.55, Cu70 2.55", "O73": "H75 0.97, H74 0.97, Cu67 2.12", "H74": "O73 0.97"}, "bader_charges_e": {"Cu67": 0.18, "O73": -1.17, "H74": 0.58, "sum over the atoms from the gas": 0.0}, "work_function_eV": 4.34, "dipole_e_Å": 0.09, "other_bonds_since_the_reactants": "Cu67–O73 formed"}, {"state": "the path's start", "is": "a minimum", "energy_eV": -0.55, "lengths_Å": {"H74–O73": 0.97, "H74–Cu67": 2.72, "O73–Cu70": 2.28}}, {"state": "the saddle", "is": "a saddle", "energy_eV": 0.12, "lengths_Å": {"H74–O73": 1.39, "H74–Cu67": 2.69, "O73–Cu70": 2.05}, "imaginary_wavenumber_per_cm": 1350, "stiff_vibrations_per_cm": [3692], "bonded_neighbours_Å": {"Cu67": "O73 2.05, Cu55 2.45, Cu64 2.50, Cu56 2.50, Cu58 2.50, Cu47 2.51, Cu70 2.59, Cu59 2.59", "Cu70": "O73 2.05, Cu49 2.45, Cu61 2.50, Cu50 2.50, Cu58 2.50, Cu38 2.51, Cu67 2.59, Cu59 2.59", "O73": "H75 0.97, Cu70 2.05, Cu67 2.05", "H74": "none"}, "bader_charges_e": {"Cu67": 0.21, "Cu70": 0.21, "O73": -1.15, "H74": 0.12, "sum over the atoms from the gas": -0.45}, "work_function_eV": 4.2, "dipole_e_Å": 0.17}, {"state": "the path's end", "is": "a minimum", "energy_eV": -0.86, "lengths_Å": {"H74–O73": 2.94, "H74–Cu67": 3.01, "O73–Cu70": 1.93}, "stiff_vibrations_per_cm": [3785], "bonded_neighbours_Å": {"Cu67": "O73 1.93, Cu55 2.47, Cu64 2.49, Cu47 2.52, Cu56 2.52, Cu58 2.53, Cu59 2.55, Cu70 2.61", "Cu70": "O73 1.93, Cu49 2.47, Cu61 2.49, Cu38 2.52, Cu50 2.52, Cu58 2.53, Cu59 2.55, Cu67 2.61", "O73": "H75 0.96, Cu70 1.93, Cu67 1.93", "H74": "Cu68 1.68, Cu71 1.68, Cu59 1.86"}, "bader_charges_e": {"Cu67": 0.27, "Cu70": 0.27, "O73": -1.15, "H74": -0.29, "sum over the atoms from the gas": -0.88}, "work_function_eV": 4.61, "dipole_e_Å": -0.08, "other_bonds_since_the_reactants": "Cu59–H74, Cu67–O73, Cu68–H74 and Cu71–H74 formed"}]}, "structures": {"about": "Positions in Å of the reacting groups and the atoms that hold them, with the vacuum along +z. The slab is periodic in its plane, so two bonded atoms may be printed a cell apart. The minima and saddles are r²SCAN+rVV10's.", "the path's start": "Cu38 5.03 0.00 9.78; Cu47 2.52 0.00 9.78; Cu49 6.29 -1.78 11.08; Cu50 6.29 1.78 11.09; Cu55 1.26 -1.78 11.08; Cu56 1.26 1.78 11.09; Cu58 3.78 -1.79 11.06; Cu59 3.78 1.79 11.05; Cu61 7.56 0.00 12.21; Cu64 -0.01 0.00 12.21; Cu67 2.49 -0.01 12.24; Cu68 2.53 3.56 12.22; Cu70 5.06 -0.01 12.24; Cu71 5.03 3.56 12.22; O73 3.77 0.47 14.06; H74 3.78 1.44 14.15; H75 3.77 0.08 14.94", "the saddle": "Cu38 5.04 0.00 9.79; Cu47 2.52 0.00 9.79; Cu49 6.29 -1.77 11.09; Cu50 6.30 1.78 11.06; Cu55 1.27 -1.77 11.09; Cu56 1.25 1.77 11.06; Cu58 3.78 -1.77 11.07; Cu59 3.78 1.80 10.98; Cu61 7.57 0.00 12.20; Cu64 -0.01 0.00 12.20; Cu67 2.48 -0.02 12.30; Cu68 2.55 3.52 12.24; Cu70 5.07 -0.02 12.30; Cu71 5.00 3.52 12.24; O73 3.78 0.94 13.57; H74 3.78 2.22 13.04; H75 3.78 0.86 14.54", "the path's end": "Cu38 5.04 0.01 9.82; Cu47 2.52 0.01 9.82; Cu49 6.30 -1.79 11.07; Cu50 6.29 1.76 11.08; Cu55 1.26 -1.79 11.07; Cu56 1.26 1.76 11.08; Cu58 3.78 -1.80 11.04; Cu59 3.78 1.78 11.13; Cu61 7.57 -0.02 12.20; Cu64 -0.01 -0.02 12.20; Cu67 2.47 -0.05 12.34; Cu68 2.51 3.58 12.23; Cu70 5.08 -0.06 12.34; Cu71 5.04 3.58 12.23; O73 3.78 -0.15 13.75; H74 3.78 2.62 12.78; H75 3.77 -1.01 14.18"}, "run_times": ["search for the step's paths with the learned potential PET-MAD and D3(BJ) (75 atoms): 1,423 s on 16 vCPUs (AMD EPYC).", "first guesses at the step's saddles with the learned potential PET-MAD and D3(BJ) (75 atoms): 302 s on 16 vCPUs (AMD EPYC).", "searches for saddles and their ends with a learned potential, and not DFT, 3 runs (75 atoms): 7 to 35 s each on one shared H100.", "turning groups about their bonds, with no energies: 3 s on 4 vCPUs (Intel Xeon).", "relaxations with a learned potential, and not DFT, 2 runs (75 atoms): 16 to 17 s each on one shared H100.", "checks of the proposed structures with the learned potential PET-MAD and D3(BJ), 2 runs (75 atoms): 35 to 68 s each on 8 vCPUs (AMD EPYC, Intel Xeon).", "r²SCAN+rVV10 relaxation in our DFT code, with the learned potential PET-MAD choosing the steps, 8 runs (72 to 75 atoms): 103 to 562 s each on 16 vCPUs (AMD EPYC, Intel Xeon).", "r²SCAN+rVV10 single point in our DFT code, with a search for lower electronic states, 11 runs (72 to 75 atoms): 528 to 2,237 s each on 16 vCPUs (AMD EPYC, Intel Xeon, Intel Xeon 6975P-C).", "r²SCAN+rVV10 relaxation of a molecule in our DFT code, with the learned potential PET-MAD choosing the steps (3 atoms): 12 s on 8 vCPUs (AMD EPYC).", "r²SCAN+rVV10 single point of a molecule in our DFT code, with a search for lower electronic states (3 atoms): 15 s on 8 vCPUs (AMD EPYC).", "r²SCAN+rVV10 search for saddles and their ends in our DFT code, with the learned potential PET-MAD choosing the steps (75 atoms): 3,652 s on 16 vCPUs (AMD EPYC).", "search for the lowest product with the learned potential PET-MAD and D3(BJ) (75 atoms): 343 s on 16 vCPUs (AMD EPYC).", "rev-vdW-DF2 single point in our DFT code, with a search for lower electronic states, 2 runs (72 to 75 atoms): 432 to 470 s each on 16 vCPUs (AMD EPYC).", "RPBE single point in our DFT code, with a search for lower electronic states, 2 runs (72 to 75 atoms): 486 to 745 s each on 16 vCPUs (AMD EPYC, Intel Xeon).", "rev-vdW-DF2 single point of a molecule in our DFT code, with a search for lower electronic states (3 atoms): 11 s on 8 vCPUs (AMD EPYC).", "RPBE single point of a molecule in our DFT code, with a search for lower electronic states (3 atoms): 6 s on 8 vCPUs (AMD EPYC).", "rev-vdW-DF2 single points on 3 structures in our DFT code, with a search for lower electronic states (75 atoms): 1,775 s on 16 vCPUs (Intel Xeon).", "RPBE single points on 3 structures in our DFT code, with a search for lower electronic states (75 atoms): 1,362 s on 16 vCPUs (Intel Xeon).", "r²SCAN+rVV10 force constants by finite differences in our DFT code, 4 runs (72 to 75 atoms): 857 to 3,848 s each on 16 vCPUs (Intel Xeon, Intel Xeon 6975P-C).", "r²SCAN+rVV10 force constants by finite differences in our DFT code (3 atoms): 35 s on 8 vCPUs (AMD EPYC)."]}